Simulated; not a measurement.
{"material": "amorphous SiO₂/largely crystalline HfO₂ with an oxide layer of 50% Ca and 50% Mg, at 10.9×10¹⁴ cations/cm²", "family": "thinner and thicker dipole layers between amorphous silica and largely crystalline hafnia", "design": {"dopant": "Ca", "codopant": "Mg", "share": 50, "cations": 12}, "added_cations_1e14_per_cm2": {"Ca": 5.44, "Mg": 5.44}, "method": "Learned potentials made this structure. NEP89 quenched the two films, and PET-MAD relaxed them, and then, with every mass set to 25 u, melted the middle of the stack at 5000 K, held it at 3200 K for 4.5 ps, cooled it to 1400 K in 9 ps and then to 100 K, and relaxed it. r²SCAN at 500 eV (PAW, Γ point, dipole correction) then relaxed it for up to 12 steps, towards 0.12 eV/Å. Atoms tagged 0 stayed where the potentials put them, and those tagged 2 moved as one body. The undoped stacks' and crystalline oxides' values were calculated beforehand in the DFT code, with the same PAW files. A threshold shift is the vacuum step of a blank, which is the same stack with a layer of HfO₂, less this stack's. The blank's layer has as many cations as this one. What HSE06 adds to the blank is taken from a blank with eight. No cell was tested for whether bonds still join the silica to the hafnia.", "check_against_measurements": "At this dose the method failed its check. With La, Al and Y, mean shifts from the blank were 0.37 V off, where predicting no shift gives 0.29, though the three came out in the measured order. From the stack with no layer, which wasn't the check's zero, they were 0.20 V off. The measured values were interpolated or scaled from other doses, and the other elements and quantities are unchecked at this one. No measured shift was compared for Ca. Measured with Mg alone, in other stacks: −0.2 V (Ritzenthaler et al., ICICDT 2015) and −0.5 V (Sato et al., VLSI Symposium 2008), both at unknown doses.", "limits": "There is no silicon channel, gate metal or fixed charge, and the layer was put at the interface by hand. The potentials have no explicit long-range electrostatics. PET-MAD's energies favour large dipoles more than r²SCAN's do, so it probably exaggerates differences between layers. The slab's free faces can set its gap. The melt's height is fixed by an assumed volume for each oxide, which the added thickness mostly repeats.", "note": "This is one small glass. Its step scatters from glass to glass by 0.6 to 1.2 V, depending on the layer, so only the mean of many is a prediction. A state's shares are as the DFT code divides it among the atoms, and another division would give other shares.", "zero_of_the_shifts": "The blank only adds HfO₂ to HfO₂, which should shift nothing, yet its vacuum step lies 0.41 ± 0.05 V from that of the stack with no layer, for an unknown cause. So the zero of these shifts is unsure by about that much, and those from the blank were mostly more negative than the measured ones.", "threshold_shift_of_all_cells_V": {"mean": -1.0, "standard_error": 0.08, "cells": 127, "mean_from_the_stack_with_no_layer": -0.579}, "r2SCAN": {"vacuum_step_hafnia_less_silica_eV": -0.773, "slab_gap_eV": 3.951, "highest_filled_state_shares": {"O": 0.94, "Si": 0.01, "Hf": 0.03, "Mg": 0.01, "Ca": 0.02}, "lowest_empty_state_shares": {"O": 0.54, "Si": 0.08, "Hf": 0.04, "Mg": 0.07, "Ca": 0.28}, "threshold_shift_V": -1.478, "largest_force_left_eV_per_angstrom": 0.102, "dopants": {"Ca": {"effective_coordination_number": 5.12, "oxygen_bond_angstrom": 2.37, "share_of_its_oxygens_on_Si": 0.54, "share_of_its_oxygens_on_Hf": 0.46}, "Mg": {"effective_coordination_number": 4.34, "oxygen_bond_angstrom": 2.047, "share_of_its_oxygens_on_Si": 0.68, "share_of_its_oxygens_on_Hf": 0.36}}, "Si_O_Si_bridges": 40, "oxygens_on_one_Si": 16, "O_O_bonds": 0}, "structure_from_the_learned_potentials": {"cell_angstrom": [10.5, 10.5, 29.0], "elements": "O O O O O Si Si Si Si O Si Si O O O O O O O O Si Si O O Si Si O O O O Si O O Si Si O O Si O O Si Si Si Si O Si O O O O O O Si Si O O O Si O O O O O Si O O O O O Si O O Hf O Hf Hf Hf Hf O O O O O O O O O O O Hf O O O O O O O O O O O O O O Hf Hf Hf O O O O O Hf Hf Hf O O O O O Hf Hf Hf Hf Hf Hf O Hf O Hf Hf O O O O O Hf Hf O O Hf O O O O Mg O Ca O Mg Mg O O Mg Ca Ca O O Ca Ca Mg O Mg O Ca O O O", "tags": "011010011110010011100101011000111100001111111011100001110000000000111001221111211121211221222121121212211212212121211212122122221122111121222112111111111111111111111111", "positions_angstrom": [[1.5, 6.109, 8.51], [8.155, 8.081, 11.495], [7.458, 5.947, 10.092], [9.453, 1.032, 5.183], [10.181, 0.783, 13.549], [4.208, 8.184, 6.188], [9.647, 2.476, 5.978], [5.381, 4.231, 11.513], [1.501, 1.44, 11.258], [2.824, 8.728, 15.065], [7.328, 4.472, 9.458], [3.072, 6.487, 8.377], [7.533, 4.379, 7.88], [10.066, 5.988, 14.748], [8.498, 3.562, 5.565], [2.8, 2.696, 7.502], [2.202, 1.502, 9.786], [0.035, 2.283, 11.132], [3.07, 7.294, 12.198], [9.347, 2.106, 7.541], [7.524, 4.675, 6.293], [8.959, 5.189, 13.877], [7.769, 8.031, 7.622], [1.418, 5.374, 11.795], [6.704, 9.218, 7.652], [0.344, 7.204, 8.869], [3.792, 4.534, 11.688], [3.265, 4.152, 5.418], [8.193, 6.123, 5.909], [9.105, 8.671, 5.382], [2.856, 5.904, 11.369], [7.432, 5.343, 14.445], [9.084, 0.737, 9.721], [8.996, 2.09, 10.687], [9.963, 10.041, 5.695], [0.976, 9.902, 5.175], [5.645, 8.907, 6.467], [2.952, 1.328, 8.367], [1.374, 10.383, 11.706], [8.993, 5.687, 12.304], [6.421, 1.389, 12.144], [2.84, 7.907, 16.479], [8.652, 6.629, 11.019], [5.947, 5.818, 13.941], [5.847, 4.024, 9.983], [2.338, 2.895, 5.946], [8.064, 1.579, 11.92], [3.546, 6.454, 9.942], [9.533, 3.639, 13.804], [3.351, 7.867, 7.542], [0.69, 3.065, 5.814], [9.98, 10.101, 7.317], [4.397, 5.188, 6.056], [5.078, 10.354, 9.818], [5.97, 9.168, 9.107], [1.768, 4.427, 17.848], [5.934, 4.643, 5.853], [2.359, 10.478, 5.79], [3.961, 5.355, 7.625], [3.424, 9.337, 5.368], [2.252, 0.192, 7.422], [2.692, 1.472, 5.196], [4.458, 0.77, 8.631], [8.807, 7.499, 6.515], [10.143, 7.243, 7.378], [4.354, 6.725, 5.441], [1.006, 8.466, 9.578], [9.856, 6.538, 9.96], [8.411, 3.43, 10.069], [9.003, 0.622, 8.098], [7.481, 0.161, 7.669], [4.147, 9.527, 10.799], [3.985, 4.974, 23.396], [5.135, 3.223, 23.821], [8.221, 8.316, 19.679], [5.523, 1.49, 15.283], [0.418, 10.377, 17.876], [9.43, 1.807, 15.038], [10.385, 3.233, 23.825], [1.47, 10.232, 20.147], [2.088, 8.727, 17.742], [1.501, 3.244, 20.162], [2.693, 3.231, 23.772], [6.626, 1.666, 18.205], [5.456, 4.975, 22.007], [9.276, 3.232, 19.929], [9.372, 6.694, 19.979], [5.454, 8.476, 22.004], [10.382, 10.232, 23.82], [5.606, 3.416, 18.337], [7.94, 10.23, 23.77], [7.982, 8.48, 21.813], [5.456, 1.478, 22.002], [7.522, 1.861, 15.248], [2.69, 10.228, 23.767], [7.082, 8.184, 18.013], [1.916, 6.7, 19.957], [2.734, 1.483, 21.812], [5.326, 10.271, 16.087], [2.732, 8.482, 21.808], [6.771, 3.308, 20.184], [5.132, 10.227, 23.817], [5.13, 6.725, 23.819], [4.716, 4.98, 14.548], [5.718, 6.746, 18.293], [1.32, 10.233, 22.294], [2.796, 1.438, 19.73], [7.983, 4.979, 21.815], [10.381, 6.729, 23.821], [6.88, 5.008, 18.114], [7.938, 6.733, 23.77], [3.977, 10.393, 19.461], [6.574, 3.227, 22.295], [7.967, 1.62, 19.697], [1.324, 3.233, 22.296], [7.24, 10.197, 20.104], [6.815, 6.665, 20.138], [7.985, 1.482, 21.814], [3.747, 1.673, 14.436], [7.942, 3.23, 23.772], [2.773, 4.805, 19.535], [3.983, 8.476, 23.393], [9.233, 8.48, 23.398], [8.315, 5.02, 19.641], [6.57, 6.726, 22.296], [9.236, 4.979, 23.399], [2.689, 6.732, 23.763], [3.988, 1.476, 23.396], [4.537, 7.775, 19.447], [0.157, 3.116, 18.392], [6.571, 10.228, 22.295], [0.205, 8.482, 22.008], [9.698, 4.912, 18.081], [4.273, 5.202, 18.187], [4.818, 3.008, 16.57], [10.373, 2.957, 16.39], [9.237, 1.482, 23.399], [2.861, 8.648, 19.738], [0.206, 1.485, 22.008], [2.734, 4.977, 21.81], [1.319, 6.731, 22.292], [9.557, 1.202, 18.516], [2.006, 4.348, 14.557], [0.204, 4.981, 22.006], [6.032, 0.836, 10.67], [0.765, 3.771, 12.764], [2.138, 2.357, 12.396], [9.523, 9.911, 11.967], [9.797, 8.864, 18.551], [2.356, 8.851, 10.896], [3.476, 4.63, 16.201], [5.69, 2.872, 12.35], [6.069, 0.464, 13.365], [3.436, 3.373, 13.58], [0.336, 6.818, 18.243], [5.691, 7.858, 11.593], [1.674, 1.512, 18.108], [0.091, 0.204, 16.02], [1.696, 6.613, 13.979], [1.89, 0.398, 14.276], [4.939, 8.708, 15.074], [5.764, 7.428, 13.903], [0.597, 4.701, 15.922], [4.444, 7.621, 16.74], [5.781, 10.047, 18.218], [6.027, 5.518, 12.266], [4.03, 3.056, 19.584], [2.018, 6.522, 16.303]]}, "structure_after_r2SCAN": {"cell_angstrom": [10.5, 10.5, 29.0], "elements": "O O O O O Si Si Si Si O Si Si O O O O O O O O Si Si O O Si Si O O O O Si O O Si Si O O Si O O Si Si Si Si O Si O O O O O O Si Si O O O Si O O O O O Si O O O O O Si O O Hf O Hf Hf Hf Hf O O O O O O O O O O O Hf O O O O O O O O O O O O O O Hf Hf Hf O O O O O Hf Hf Hf O O O O O Hf Hf Hf Hf Hf Hf O Hf O Hf Hf O O O O O Hf Hf O O Hf O O O O Mg O Ca O Mg Mg O O Mg Ca Ca O O Ca Ca Mg O Mg O Ca O O O", "tags": "011010011110010011100101011000111100001111111011100001110000000000111001221111211121211221222121121212211212212121211212122122221122111121222112111111111111111111111111", "positions_angstrom": [[1.5, 6.109, 8.51], [8.142, 8.118, 11.486], [7.516, 5.979, 10.055], [9.453, 1.032, 5.183], [10.257, 0.799, 13.505], [4.208, 8.184, 6.188], [9.647, 2.476, 5.978], [5.443, 4.235, 11.518], [1.523, 1.432, 11.252], [2.916, 8.707, 15.009], [7.376, 4.492, 9.459], [3.072, 6.487, 8.377], [7.533, 4.379, 7.88], [10.165, 5.977, 14.698], [8.498, 3.562, 5.565], [2.8, 2.696, 7.502], [2.22, 1.514, 9.784], [0.075, 2.285, 11.109], [3.177, 7.303, 12.189], [9.347, 2.106, 7.541], [7.524, 4.675, 6.293], [9.039, 5.197, 13.842], [7.769, 8.031, 7.622], [1.485, 5.409, 11.79], [6.704, 9.218, 7.652], [0.382, 7.245, 8.85], [3.857, 4.546, 11.683], [3.265, 4.152, 5.418], [8.193, 6.123, 5.909], [9.105, 8.671, 5.382], [2.93, 5.919, 11.363], [7.521, 5.33, 14.439], [9.099, 0.75, 9.717], [9.036, 2.114, 10.675], [9.963, 10.041, 5.695], [0.976, 9.902, 5.175], [5.645, 8.907, 6.467], [2.952, 1.328, 8.367], [1.382, 10.371, 11.668], [9.03, 5.734, 12.285], [6.468, 1.383, 12.104], [2.949, 7.886, 16.423], [8.672, 6.677, 11.01], [6.041, 5.806, 13.927], [5.906, 4.029, 9.989], [2.338, 2.895, 5.946], [8.104, 1.606, 11.906], [3.578, 6.458, 9.924], [9.594, 3.644, 13.741], [3.351, 7.867, 7.542], [0.69, 3.065, 5.814], [9.98, 10.101, 7.317], [4.397, 5.188, 6.056], [5.107, 10.375, 9.814], [5.971, 9.169, 9.104], [1.965, 4.363, 17.752], [5.934, 4.643, 5.853], [2.359, 10.478, 5.79], [3.961, 5.355, 7.625], [3.424, 9.337, 5.368], [2.252, 0.192, 7.422], [2.692, 1.472, 5.196], [4.458, 0.77, 8.631], [8.807, 7.499, 6.515], [10.143, 7.243, 7.378], [4.354, 6.725, 5.441], [1.111, 8.5, 9.495], [9.908, 6.656, 9.992], [8.482, 3.471, 10.066], [9.003, 0.622, 8.098], [7.481, 0.161, 7.669], [4.188, 9.577, 10.828], [4.167, 4.947, 23.311], [5.317, 3.196, 23.736], [8.366, 8.295, 19.593], [5.609, 1.466, 15.228], [0.576, 10.351, 17.805], [9.519, 1.81, 14.992], [10.567, 3.206, 23.74], [1.64, 10.21, 20.066], [2.219, 8.714, 17.682], [1.664, 3.214, 20.074], [2.875, 3.204, 23.687], [6.799, 1.645, 18.122], [5.638, 4.948, 21.922], [9.441, 3.213, 19.843], [9.521, 6.674, 19.895], [5.637, 8.449, 21.92], [10.564, 10.205, 23.735], [5.776, 3.391, 18.265], [8.122, 10.204, 23.685], [8.164, 8.453, 21.728], [5.638, 1.451, 21.917], [7.607, 1.848, 15.156], [2.873, 10.201, 23.682], [7.237, 8.155, 17.916], [2.081, 6.671, 19.87], [2.917, 1.456, 21.728], [5.446, 10.253, 16.04], [2.915, 8.455, 21.723], [6.942, 3.288, 20.096], [5.314, 10.2, 23.732], [5.312, 6.698, 23.735], [4.809, 4.972, 14.53], [5.878, 6.722, 18.221], [1.503, 10.206, 22.21], [2.961, 1.407, 19.643], [8.166, 4.952, 21.73], [10.563, 6.702, 23.736], [7.048, 4.98, 18.023], [8.121, 6.706, 23.686], [4.132, 10.366, 19.364], [6.756, 3.2, 22.21], [8.134, 1.596, 19.615], [1.506, 3.206, 22.212], [7.403, 10.171, 20.018], [6.97, 6.632, 20.048], [8.167, 1.455, 21.729], [3.834, 1.643, 14.392], [8.124, 3.203, 23.687], [2.937, 4.768, 19.454], [4.165, 8.449, 23.308], [9.416, 8.453, 23.313], [8.483, 4.993, 19.551], [6.752, 6.7, 22.211], [9.419, 4.952, 23.314], [2.871, 6.705, 23.678], [4.17, 1.45, 23.311], [4.71, 7.763, 19.382], [0.328, 3.079, 18.318], [6.754, 10.201, 22.21], [0.387, 8.455, 21.923], [9.891, 4.893, 17.999], [4.441, 5.184, 18.136], [4.94, 2.974, 16.519], [10.506, 2.937, 16.311], [9.419, 1.455, 23.314], [3.028, 8.619, 19.664], [0.389, 1.458, 21.924], [2.916, 4.95, 21.726], [1.501, 6.704, 22.207], [9.73, 1.182, 18.451], [2.094, 4.336, 14.506], [0.387, 4.954, 21.921], [6.095, 0.868, 10.614], [0.859, 3.797, 12.767], [2.185, 2.342, 12.382], [9.521, 9.94, 11.97], [9.937, 8.857, 18.486], [2.408, 8.867, 10.874], [3.578, 4.563, 16.174], [5.729, 2.86, 12.343], [6.121, 0.413, 13.291], [3.514, 3.343, 13.546], [0.477, 6.826, 18.189], [5.725, 7.921, 11.644], [1.842, 1.478, 18.015], [0.212, 0.19, 15.96], [1.798, 6.614, 13.961], [1.971, 0.383, 14.262], [5.023, 8.706, 15.03], [5.873, 7.416, 13.896], [0.704, 4.71, 15.9], [4.549, 7.6, 16.682], [5.94, 10.021, 18.151], [6.113, 5.511, 12.257], [4.196, 3.024, 19.506], [2.102, 6.516, 16.262]]}, "run_times": ["melt and quench of 2 cells with the learned potential PET-MAD, 64 runs (168 atoms): 3,122 to 6,261 s each on 4 vCPUs (AMD EPYC, Intel Xeon).", "r²SCAN relaxation, 127 runs (168 atoms): 114 to 1,164 s each on 16 vCPUs (AMD EPYC, Intel Xeon).", "HSE06 single point, 4 runs (168 atoms): 612 to 856 s each on 16 vCPUs (AMD EPYC, Intel Xeon)."]}